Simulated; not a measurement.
{"film": "Ir", "face": "Ir(111)", "precursor": "Ir(acac)(CO)2", "co_reactants": ["Zn(C2H5)2"], "abbreviations": {"Hacac": "acetylacetone (enol), C5H8O2", "acac": "acetylacetonate, C5H7O2"}, "about": "A calculated cycle of thermal atomic layer deposition (ALD), in growth on one face of the film itself, so it says nothing of nucleation on another material. Its values are calculated, and use a measurement only where they say so. The precursor and the process may never have been tried, and volatility wasn't calculated. * marks an adsorbed species, (g) a gas and (s) a solid. Formulas show which atoms are joined, and no multiple bonds.", "caveat": "In rev-vdW-DF2's tests of this slab with Cl, CO and an adatom, a finer k-mesh than the energies' moved an energy of adsorption by up to 0.02 eV (1.0%), a wider cell (where the site was the same) by 0.05 eV (2.3%), and more held layers by 0.06 eV (2.9%), where the percentages are of those energies' mean size.", "series": ["Thermal ALD on Ir(111) with Zn(C2H5)2, in which the metal's precursor changes", "Thermal ALD on Ir(111) from Ir(acac)(CO)2, in which the co-reactant changes", "Thermal ALD from Ir(acac)(CO)2 and Zn(C2H5)2, in which the film or its face changes"], "conditions": "Ir(acac)(CO)2 at 10 Pa for 2 s, then Zn(C2H5)2 at 100 Pa for 10 s, each followed by 5 s in vacuum.", "method": {"slab": "The slab was cut from the crystal at rev-vdW-DF2's lattice (a = 3.859 Å), and is 11.1 Å thick, with its lowest 67% of atoms held.", "dft": "Plane-wave PAW DFT in our DFT code. Each adsorbed fragment and each step was calculated alone on a slab about 11 to 14 Å wide. Learned potentials proposed poses and paths, and rev-vdW-DF2 gave the structures and the adsorbates' harmonic vibrations. r²SCAN+rVV10, optB88-vdW and RPBE are single points on those. optB88-vdW is close kin to rev-vdW-DF2, so their agreement shows little. RPBE has no dispersion, and can leave a molecule unbound on those structures, which acts as a false barrier to its landing, so its kinetics means little for bulky precursors.", "network": "The steps were listed by rule: the loss of each ligand, the scissions of small fragments, chosen transfers of H and of ligands, and the ways to volatile products. A step outside that list may be faster. A metal complex or silane that any of our cycles doses is taken only in the pose in which it lands, even where a step makes it on the face. Some have a form that is lower by 0.2 to about 2 eV, so such a step can be far too slow. A larger ligand breaks down only by the one or two routes that a rough search with the learned potential PET-MAD found easiest, and takes H in one order. That choice matters: for one Ru precursor, adding other cycles' carbon fragments cut the growth 7 to 600 times, and the precursor's own deposition thousands of times. The co-reactant by itself runs on all this cycle's steps, which depend on the precursor's ligands, so its own deposit, and whether growth counts as self-limited, can differ greatly between cycles on one face.", "rates": "Harmonic transition-state theory, on the adsorbates' own modes less a saddle's lowest, with those under 50 cm⁻¹ raised to that, and ideal gases with their full entropy. There's no tunnelling, and equivalent paths count once. Diffusion and a molecule's landing in its adsorbed state are assumed to have no barrier. An atom joins or leaves a solid, with no barrier, as a bare adatom. On a flat face a lone one usually lies well above the solid, so the last ligand may leave more easily at a real step or island. A metal atom can also do so with one of the face's O, as at a kink, and in a further run with one halogen. Either can give etching, which may or may not be real. Where DFT's layers of a compound film's own elements, or of Al or Zn, gather into islands, atoms also pass straight between those and the solids, which can speed etching as well as growth, though a step's values are a lone adatom's. Other atoms first have to leave theirs.", "simulation": "Our own mean-field rate equations, with 15 sites a nm² and nothing fitted to measurements, ran from the clean face for up to 100 cycles. Residues can go on building up for thousands, so even a growth that isn't marked as still changing may later fall, or stop. By-products never return, one with a metal, Si or B but no C or H leaves no faster than its vapour pressure in that functional allows (where it isn't also a reactant, and the calculated solids and 100 Pa of O2 can make it up; RPBE's is often many powers of ten above the others', and can give false etching), and the face keeps its structure. In a cycle, residues stay on top and block the face, and a solid that their chemical potentials favour is only noted. The precursor was also run by itself, on the steps that all its cycles on this face share, and once more with its metal's carbides, nitrides, oxides and phosphides free to grow and one atomic layer of the film within reach. Any carbon of its own can also become graphite, with no barrier, in a third such run, and in no other. In those three its own O, and its N except on a nitride, are crowded as its other fragments are. No other solid has a surface of its own, so the model can miss the growth of an oxide that ends a real window. The cycles ended sooner only where they repeated exactly, or were very slow to integrate. Any others are marked as still changing if their deposit varied by over 5% plus 0.005 atoms a nm² in the last 30, unless they swing. A swing's mean can depend on the time steps. Bare foreign adatoms that are under 1e-20 a site name no solid, unless the face also holds islands of them, or bare carbon chains.", "crowding": "A fragment's binding weakens as in DFT's layers of it, or of one with the same two or more atoms other than H, and steeply beyond the densest, which a small cell can make too sharp for a large ligand. Any other, and NH3, is raised by the layer's spreading pressure times its van der Waals footprint, and if it's volatile by at most its binding. Any attraction in DFT's layers is left out, unless single atoms gather into islands. A gas with a calculated vapour pressure counts as volatile above 1e-4 Pa, a sharp switch that can itself start or stop the growth. Only this cycle's own layers lend their curves, so another cycle on this face may crowd the same fragment differently. A molecule that may lie on top of the layer takes almost no room, so one that evaporates slowly can pile up past a layer. A metal complex's saddle is raised as its reactants are, and any other by the mean of its two sides. There are no hydrogen bonds between unlike species, so NH3 and H2O are hindered too much. In 5678 of our rev-vdW-DF2 calculations of a fragment or a saddle in a layer of another, made after this rule was chosen, the mean rise was 0.52 eV, and 0.80 eV by this rule, whose mean error was 0.50 eV (77% of the rises' mean size). 40% of those layers were of O, CO, Cl or F, and 75% on pure metals. A full layer can jam, since a step's products need their whole size in it, which can give a false lack of growth. Growth can be very sensitive to those sizes: making one residue 7% smaller cut one cycle's a hundredfold, and giving fragments that differ only in H their own sizes, in place of one, moved some onsets by over 200 K, in several functionals alike. The model also assumes that H crowds only H, that bare metal atoms crowd only each other, that a co-reactant's own O, N, halogen, Si, B, Al or Zn species crowd only each other (but for O beside a halide or oxide precursor), and that all the rest crowd each other. In DFT's layers those groups do crowd each other. The assumption stands in for a real layer's defects and for reactions on top of it, so the groups' amounts can add up to more than a real face holds. One further run has a single group. Where a layer was calculated in two cells, and its lone fragment binds more strongly in the wider one than in the narrower, that gain is left out, as is any smaller repulsion."}, "checks_against_measurements": ["This model missed our pass mark against published processes (70% of each outcome right, and temperatures within 50 K, better than guessing their median and 75% in order). So did an earlier version, whose cases guided its changes. It ran at its own doses, on flat faces, and is fitted to no case, but wasn't built blind to any. Growth counted, self-limited or not, at any temperature that the paper tried, unless one foreign solid stayed favoured. The figures are rev-vdW-DF2's. Its new cases are too few for a pass. Of 6 processes that grew the metal, it grew it in 3, but all of those are just old cases with one more dose. In 6 that grew an oxide or a nitride, it grew no metal, but nothing else either. For 7 precursors, its temperatures of decomposition were a mean 219 K from the published ones (42% of the absolute temperature; +162 K with its sign), or 120 K (23%; +40 K) if their carbon can become graphite, against 85 K for guessing their median. Many of the published ones are only upper bounds, and one is disputed. On the old cases, which are no test of the changes, it grew the metal in 19 of the 24 that did (RPBE in 4, and rev-vdW-DF2 in 2 if every adsorbate crowds every other), and wrongly in 3 of the 11 that didn't. It was off by 78 K (16%; +58 K) in 18 lowest reported temperatures of growth, against 47 K for guessing, and by 267 K (50%; +255 K) in 8 of decomposition, or 126 K (24%; +37 K) with graphite, against 86 K. Temperatures outside 50 to 650 °C count as those ends, and without graphite 9 of the 15 precursors didn't decompose below 650 °C. Most of the processes that grew the metal burn the ligands of Ru, Rh or Ir, and none confirms the model's growth from a chloride, or of a silicide or an aluminide.", "Against the tabulated enthalpies of 26 whole reactions of 12 precursors (halides, carbonyls and RuO₄), for each molecule of precursor, the mean absolute error was 1.57 eV (47% of the mean size) in rev-vdW-DF2, 1.59 (47%) in r²SCAN+rVV10, 1.94 (57%) in optB88-vdW and 1.76 (52%) in RPBE. Every one was too far uphill in every method, so the methods' spread doesn't show this error. VASP repeated three of them in all but RPBE, and was a further 0.05 to 0.36 eV uphill (2% to 13% of the error). In rev-vdW-DF2, 93 differences between them of over 0.3 eV (5.1 on average) were 15% off, and 95% had the right sign. So rev-vdW-DF2 missed our pass mark (0.5 eV and 15%). For 3 that burn two precursors' ligands, the mean absolute error was 5.53 eV (8.9% of the mean size) in rev-vdW-DF2, 4.46 (7.1%) in r²SCAN+rVV10, 5.67 (9.1%) in optB88-vdW and 4.88 (7.8%) in RPBE. So rev-vdW-DF2 missed our pass mark (the same).", "Against 15 barriers of small molecules on Ru, Rh, Ir and NiAl, derived from measurements (three are those of functionals that match molecular beams, one of them RPBE), the mean absolute error was 0.41 eV (46% of the mean size) in rev-vdW-DF2, 0.50 (55%) in r²SCAN+rVV10, 0.35 (39%) in optB88-vdW and 0.16 (18%) in RPBE. On average rev-vdW-DF2 put the 7 from the gas 0.56 eV (77%) too low, the 5 splittings on the surface 0.29 eV (31%) too low and the 3 recombinations 0.28 eV (22%) too high. In rev-vdW-DF2, 29 differences between them of over 0.2 eV (0.87 on average) were 58% off, and 86% had the right sign. So rev-vdW-DF2 missed our pass mark (0.2 eV and 25%, with differences under 50% off and 85% right in sign). RPBE met it. Trends between faces are barely tested. No measured case had a halogen, a precursor or a large ligand, or was on Mo or a silicide.", "Against 9 binding energies of H, O and small molecules on Ru, Rh and Ir, derived from measurements, the mean absolute error was 0.33 eV (29% of the mean size) in rev-vdW-DF2, 0.49 (43%) in r²SCAN+rVV10, 0.33 (29%) in optB88-vdW and 0.29 (25%) in RPBE. In rev-vdW-DF2, all of them were too strong. RPBE's error is mostly that of NH₃ and two alkanes, which it binds too weakly or not at all. In rev-vdW-DF2, 7 differences between them of over 0.2 eV (0.61 on average) were 25% off, and 100% had the right sign. So rev-vdW-DF2 missed our pass mark (0.2 eV and 25%, with differences under 50% off and 85% right in sign). Trends between faces are barely tested. No measured case had a halogen, a precursor or a large ligand, or was on Mo or a compound."], "this_network": {"fragments": 56, "steps": {"with a saddle": 82, "with no saddle on their lowest proposed path": 1, "with an estimated top": 2}, "layers": 13}, "how_steps_are_given": "Each functional's list is the reaction energy and the barrier (electronic, in eV), and log10 of the rate constant per second at 200, 300 and 400 °C. All are for the bare face, and count from reactants that lie apart, so crowding changes them. A rate is the constant times each reactant's coverage, and a landing's is for one site at its dose's pressure. The bonds and the prefactor are rev-vdW-DF2's, and the prefactor goes with the electronic barrier at 300 °C. The lists of fastest steps rank only scissions, chosen transfers and desorption, and not additions or most other reverse steps, which may be faster.", "cycle": {"simulation": "rev-vdW-DF2's at 275 °C", "outcome": "unlimited growth, with solid C favoured", "its last cycle's balance for each Ir atom, to two figures, without traces but with side reactions, which an endless supply of gas can make huge": "Ir(acac)(CO)2(g) + 70000 Zn(C2H5)2(g) → Ir(s) + 70000 Zn(g) + 1.6 CH2CO(g) + 93000 C2H4(g) + 42000 C2H6(g) + 5500 C2H2(g) + 2.4 CO(g) + 34000 H2(g)", "doubt": "For its gases to leave at 275 °C, the model's crowding has to weaken their binding: C2H2's by at least 1.0 eV. On a real face they may stay, or react in another way.", "route": "One closed route along that cycle's net flows, for one unit of Ir. Others run beside it, so its net reaction needn't be the balance. On balance this route takes up no Zn(C2H5)2.", "net": {"reaction": "Ir(acac)(CO)2(g) → Ir(s) + 2 CH2CO(g) + 1/2 C2H2(g) + 2 CO(g) + H2(g)", "electronic energy, and free energy at 200, 300 and 400 °C with each gas at 1 bar, in eV": {"rev-vdW-DF2": [5.74, 1.89, 1.21, 0.52], "r²SCAN+rVV10": [6.17, 2.32, 1.64, 0.95], "optB88-vdW": [5.72, 1.87, 1.19, 0.51], "RPBE": [5.23, 1.38, 0.7, 0.01]}, "agreement": "The functionals agree on the sign at 300 °C, where they differ by up to 0.94 eV, or 79% of its mean size.", "by_other_methods": {"about": "Enthalpy at 298 K, partly from measurement. The gases and the solid's free atoms are in each method, in Gaussians, with rev-vdW-DF2's vibrations. The atoms condense by their elements' measured enthalpies of sublimation (CRC Handbook, 2000), and a compound forms from its elements in rev-vdW-DF2. It has no spin–orbit coupling, whose lowering of a heavy atom would put deposition further downhill. No rate or simulation uses it. Against the tabulated enthalpies of 12 reductions of gaseous halides and oxides by H₂, the mean absolute error was 0.46 eV (20% of the mean size) in ωB97M-V, 0.55 (23%) in ωB97M(2) and 0.35 (15%) in CCSD(T). So ωB97M-V missed our pass mark (0.5 eV and 15%). On the 26 reactions by which the slabs' methods were checked, the mean absolute error was 0.72 eV (21% of the mean size) in ωB97M-V, 0.85 (25%) in ωB97M(2) and 0.32 (9.4%) in CCSD(T). On the 3 that burn ligands, the mean absolute error was 1.68 eV (2.7% of the mean size) in ωB97M-V, 1.68 (2.7%) in ωB97M(2) and 0.32 (2.1%) in CCSD(T) (on the 1 that gave a value). No scored case had Rh or Ir.", "enthalpy_at_25_°C_eV": {"CCSD(T)": 4.96, "ωB97M-V": 4.63, "ωB97M(2)": 5.43}}}, "doses": [{"dose": "Ir(acac)(CO)2", "sum": "Ir(acac)(CO)2(g) + 2 CH* → Ir(s) + 2 CH3C(C)O* + 1/2 C2H2(g) + 2 CO(g) + H2(g)", "steps": [{"step": "Ir(acac)(CO)2(g) → Ir(acac)(CO)2*", "rev-vdW-DF2": [-2.99, 0.0, 3.6, 3.6, 3.6], "r²SCAN+rVV10": [-3.57, 0.0, 3.6, 3.6, 3.6], "optB88-vdW": [-3.0, 0.0, 3.6, 3.6, 3.6], "RPBE": [-0.96, 0.0, 3.6, 3.6, 3.6]}, {"step": "Ir(acac)(CO)2* → Ir(acac)(CO)* + CO*", "rev-vdW-DF2": [-0.07, 0.42, 7.6, 8.3, 8.8], "r²SCAN+rVV10": [-0.07, 0.35, 8.3, 8.9, 9.4], "optB88-vdW": [-0.08, 0.45, 7.3, 8.1, 8.6], "RPBE": [-0.33, 0.79, 3.7, 5.1, 6.1], "bonds_at_the_saddle": "Ir–C 2.91 Å", "log10_prefactor": 12.0}, {"step": "Ir(acac)(CO)* → Ir(acac)* + CO*", "rev-vdW-DF2": [-0.04, 0.33, 8.7, 9.2, 9.6], "r²SCAN+rVV10": [-0.18, 0.22, 9.8, 10.1, 10.4], "optB88-vdW": [0.06, 0.34, 8.5, 9.1, 9.5], "RPBE": [0.39, 0.83, 3.3, 4.8, 5.9], "bonds_at_the_saddle": "Ir–C 2.63 Å", "log10_prefactor": 12.1}, {"step": "Ir(acac)* → Ir(CH3C(O)CC(CH3)O)* + H*", "rev-vdW-DF2": [-0.18, 0.9, 5.1, 6.5, 7.6], "r²SCAN+rVV10": [-0.25, 0.91, 4.9, 6.4, 7.5], "optB88-vdW": [-0.1, 0.95, 4.4, 6.0, 7.2], "RPBE": [0.08, 1.09, 3.0, 4.9, 6.1], "bonds_at_the_saddle": "C–H 1.50 Å", "log10_prefactor": 14.4}, {"step": "Ir(CH3C(O)CC(CH3)O)* → Ir* + CH3C(O)CC(CH3)O*", "rev-vdW-DF2": [0.32, 0.93, 3.7, 5.5, 6.7], "r²SCAN+rVV10": [0.33, 0.97, 3.3, 5.1, 6.4], "optB88-vdW": [0.27, 0.83, 4.8, 6.3, 7.4], "RPBE": [0.18, 0.78, 5.3, 6.7, 7.8], "bonds_at_the_saddle": "Ir–O 2.68 Å", "log10_prefactor": 13.6}, {"step": "CH3C(O)CC(CH3)O* → CH3C(C)O* + CH3CO*", "rev-vdW-DF2": [-0.19, 0.73, 5.0, 6.3, 7.1], "r²SCAN+rVV10": [-0.17, 0.74, 4.9, 6.2, 7.1], "optB88-vdW": [-0.17, 0.83, 4.0, 5.4, 6.4], "RPBE": [-0.48, 0.88, 3.5, 5.0, 6.0], "bonds_at_the_saddle": "C–C 1.90 Å", "log10_prefactor": 12.7}, {"step": "CO* → CO(g)", "times": "2", "rev-vdW-DF2": [2.18, 2.18, -6.5, -2.7, 0.0], "r²SCAN+rVV10": [2.43, 2.43, -9.2, -4.8, -1.8], "optB88-vdW": [2.13, 2.13, -6.0, -2.3, 0.4], "RPBE": [1.8, 1.8, -2.5, 0.7, 2.9], "log10_prefactor": 16.5}, {"step": "CH* → C* + H*", "rev-vdW-DF2": [0.47, 1.1, 2.6, 4.5, 5.8], "r²SCAN+rVV10": [0.37, 1.05, 3.2, 4.9, 6.2], "optB88-vdW": [0.5, 1.17, 1.9, 3.9, 5.3], "RPBE": [0.54, 1.17, 1.9, 3.9, 5.3], "bonds_at_the_saddle": "C–H 1.53 Å", "log10_prefactor": 14.2}, {"step": "CH3CO* + C* → CH3C(C)O*", "rev-vdW-DF2": [0.16, 0.79, 4.0, 5.4, 6.4], "r²SCAN+rVV10": [0.36, 0.89, 3.0, 4.6, 5.7], "optB88-vdW": [0.11, 0.82, 3.7, 5.2, 6.3], "RPBE": [-0.12, 0.83, 3.6, 5.1, 6.2], "bonds_at_the_saddle": "C–C 1.96 Å", "log10_prefactor": 12.4}, {"step": "2 CH* → C2H2*", "times": "1/2", "rev-vdW-DF2": [0.63, 1.26, -0.6, 1.8, 3.5], "r²SCAN+rVV10": [0.71, 1.31, -1.2, 1.3, 3.0], "optB88-vdW": [0.56, 1.23, -0.3, 2.0, 3.6], "RPBE": [0.58, 1.23, -0.3, 2.0, 3.6], "bonds_at_the_saddle": "C–C 2.33 Å", "log10_prefactor": 12.9}, {"step": "C2H2* → C2H2(g)", "times": "1/2", "rev-vdW-DF2": [3.06, 3.06, -14.7, -9.2, -5.3], "r²SCAN+rVV10": [3.38, 3.38, -18.1, -12.0, -7.7], "optB88-vdW": [2.89, 2.89, -13.0, -7.7, -4.0], "RPBE": [2.31, 2.31, -6.8, -2.6, 0.3], "log10_prefactor": 17.7}, {"step": "2 H* → H2*", "rev-vdW-DF2": [0.96, 1.01, 4.0, 6.0, 7.3], "r²SCAN+rVV10": [1.18, 1.19, 2.2, 4.4, 6.0], "optB88-vdW": [0.88, 0.95, 4.7, 6.5, 7.8], "RPBE": [0.77, 0.93, 4.9, 6.7, 7.9], "bonds_at_the_saddle": "H–H 0.76 Å", "log10_prefactor": 14.9}, {"step": "H2* → H2(g)", "rev-vdW-DF2": [0.05, 0.05, 11.1, 11.0, 11.0], "r²SCAN+rVV10": [0.06, 0.06, 11.0, 10.9, 10.9], "optB88-vdW": [0.06, 0.06, 11.0, 10.9, 10.9], "RPBE": [-0.02, 0.0, 11.8, 11.6, 11.5], "log10_prefactor": 11.4}, {"step": "Ir* → Ir(s)", "reaction_energy_eV": {"rev-vdW-DF2": -1.83, "r²SCAN+rVV10": -1.93, "optB88-vdW": -1.73, "RPBE": -1.72}}]}, {"dose": "Zn(C2H5)2", "sum": "2 CH3C(C)O* → 2 CH2CO(g) + 2 CH*", "steps": [{"step": "CH3C(C)O* → CH3CO* + C*", "times": "2", "rev-vdW-DF2": [-0.16, 0.63, 5.1, 6.3, 7.0], "r²SCAN+rVV10": [-0.36, 0.52, 6.3, 7.2, 7.8], "optB88-vdW": [-0.11, 0.71, 4.3, 5.6, 6.5], "RPBE": [0.12, 0.95, 1.7, 3.4, 4.6], "bonds_at_the_saddle": "C–C 1.96 Å", "log10_prefactor": 11.8}, {"step": "CH3CO* → CH2CO* + H*", "times": "2", "rev-vdW-DF2": [0.23, 0.95, 3.2, 4.7, 5.8], "r²SCAN+rVV10": [0.11, 0.88, 3.9, 5.4, 6.4], "optB88-vdW": [0.33, 1.08, 1.8, 3.5, 4.8], "RPBE": [0.49, 1.19, 0.6, 2.6, 4.0], "bonds_at_the_saddle": "C–H 1.48 Å", "log10_prefactor": 13.1}, {"step": "CH2CO* → CH2CO(g)", "times": "2", "rev-vdW-DF2": [1.84, 1.84, -0.6, 2.7, 4.9], "r²SCAN+rVV10": [2.18, 2.18, -4.2, -0.3, 2.4], "optB88-vdW": [1.75, 1.75, 0.4, 3.5, 5.6], "RPBE": [0.87, 0.87, 9.8, 11.3, 12.2], "log10_prefactor": 18.9}, {"step": "C* + H* → CH*", "times": "2", "rev-vdW-DF2": [-0.47, 0.63, 6.5, 7.6, 8.4], "r²SCAN+rVV10": [-0.37, 0.68, 6.0, 7.2, 8.1], "optB88-vdW": [-0.5, 0.66, 6.2, 7.3, 8.2], "RPBE": [-0.54, 0.62, 6.6, 7.7, 8.5], "bonds_at_the_saddle": "C–H 1.53 Å", "log10_prefactor": 13.2}]}]}, "competing_reactions": {"fastest_steps_of_each_reactant_and_ligand": {"Ir(acac)(CO)2*": [{"step": "Ir(acac)(CO)2* → Ir(acac)(CO)* + CO*", "values": "as above"}, {"step": "Ir(acac)(CO)2* → Ir(CH3C(O)CC(CH3)O)(CO)2* + H*", "rev-vdW-DF2": [-0.22, 1.02, 3.0, 4.6, 5.7], "r²SCAN+rVV10": [-0.32, 0.99, 3.4, 4.9, 6.0], "optB88-vdW": [-0.03, 1.22, 0.9, 2.8, 4.2], "RPBE": [0.31, 1.53, -2.5, 0.1, 1.9], "bonds_at_the_saddle": "C–H 1.48 Å", "log10_prefactor": 13.6}, {"step": "Ir(acac)(CO)2* → Ir(CO)2* + acac*", "note": "Its top is the highest of several saddles.", "rev-vdW-DF2": [0.35, 1.16, 0.5, 2.6, 4.1], "r²SCAN+rVV10": [0.35, 1.17, 0.5, 2.6, 4.0], "optB88-vdW": [0.43, 1.21, 0.0, 2.2, 3.7], "RPBE": [0.48, 1.47, -2.7, -0.1, 1.8], "bonds_at_the_saddle": "Ir–O 2.51 Å", "log10_prefactor": 12.8}, {"step": "Ir(acac)(CO)2* → Ir(acac)(CO)2(g)", "rev-vdW-DF2": [2.99, 2.99, -12.9, -7.4, -3.6], "r²SCAN+rVV10": [3.57, 3.57, -19.0, -12.5, -7.9], "optB88-vdW": [3.0, 3.0, -13.0, -7.5, -3.7], "RPBE": [0.96, 0.96, 8.7, 10.4, 11.5], "log10_prefactor": 18.9}], "Zn(C2H5)2*": [{"step": "Zn(C2H5)2* → Zn(C2H5)* + C2H5*", "note": "In DFT further bonds parted beyond its top.", "rev-vdW-DF2": [-0.72, 0.03, 12.2, 12.2, 12.3], "r²SCAN+rVV10": [-0.47, 0.11, 11.4, 11.6, 11.7], "optB88-vdW": [-0.82, 0.01, 12.4, 12.4, 12.4], "RPBE": [-1.34, 0.03, 12.2, 12.3, 12.3], "bonds_at_the_saddle": "Zn–C 2.75 Å", "log10_prefactor": 12.5}, {"step": "Zn(C2H5)2* → Zn(C2H5)2(g)", "rev-vdW-DF2": [1.87, 1.87, -1.2, 2.2, 4.6], "r²SCAN+rVV10": [2.52, 2.52, -8.1, -3.5, -0.3], "optB88-vdW": [1.81, 1.81, -0.5, 2.8, 5.1], "RPBE": [0.04, 0.04, 13.0, 13.1, 13.1], "log10_prefactor": 18.7}], "acac*": [{"step": "acac* → CH3C(O)CC(CH3)O* + H*", "rev-vdW-DF2": [-0.39, 0.5, 9.4, 10.2, 10.7], "r²SCAN+rVV10": [-0.48, 0.52, 9.2, 10.0, 10.5], "optB88-vdW": [-0.36, 0.51, 9.2, 10.0, 10.6], "RPBE": [-0.46, 0.32, 11.2, 11.7, 12.0], "bonds_at_the_saddle": "C–H 1.48 Å", "log10_prefactor": 14.5}, {"step": "acac* → CH3C(CH)O* + CH3CO*", "rev-vdW-DF2": [-0.71, 0.39, 9.1, 9.8, 10.3], "r²SCAN+rVV10": [-0.8, 0.41, 9.0, 9.7, 10.2], "optB88-vdW": [-0.7, 0.37, 9.3, 10.0, 10.4], "RPBE": [-0.94, 0.36, 9.5, 10.1, 10.6], "bonds_at_the_saddle": "C–C 2.10 Å", "log10_prefactor": 13.2}], "CO*": [{"step": "CO* → CO(g)", "values": "as above"}, {"step": "CO* → C* + O*", "rev-vdW-DF2": [1.25, 3.12, -20.5, -14.8, -10.8], "r²SCAN+rVV10": [1.18, 3.24, -21.8, -15.9, -11.8], "optB88-vdW": [1.36, 3.23, -21.7, -15.8, -11.7], "RPBE": [1.66, 3.49, -24.5, -18.1, -13.6], "bonds_at_the_saddle": "C–O 1.82 Å", "log10_prefactor": 12.6}], "C2H5*": [{"step": "C2H5* → CH3CH* + H*", "rev-vdW-DF2": [-0.16, 0.33, 10.2, 10.6, 10.9], "r²SCAN+rVV10": [-0.24, 0.26, 11.0, 11.3, 11.5], "optB88-vdW": [-0.07, 0.44, 9.0, 9.6, 10.1], "RPBE": [-0.01, 0.45, 8.9, 9.6, 10.0], "bonds_at_the_saddle": "C–H 1.48 Å", "log10_prefactor": 13.5}, {"step": "C2H5* → C2H4* + H*", "rev-vdW-DF2": [-0.31, 0.41, 9.2, 9.8, 10.2], "r²SCAN+rVV10": [-0.38, 0.36, 9.7, 10.2, 10.6], "optB88-vdW": [-0.25, 0.52, 8.0, 8.8, 9.4], "RPBE": [-0.13, 0.57, 7.4, 8.3, 8.9], "bonds_at_the_saddle": "C–H 1.51 Å", "log10_prefactor": 13.4}, {"step": "C2H5* → CH2* + CH3*", "rev-vdW-DF2": [0.11, 1.4, -1.2, 1.3, 3.1], "r²SCAN+rVV10": [0.05, 1.41, -1.3, 1.2, 3.0], "optB88-vdW": [0.16, 1.5, -2.3, 0.5, 2.4], "RPBE": [0.23, 1.57, -3.0, -0.1, 1.9], "bonds_at_the_saddle": "C–C 1.88 Å", "log10_prefactor": 13.6}]}, "the_precursor_alone": {"about": "One dose and purge of the precursor on the clean face at 400 °C, in rev-vdW-DF2's simulation.", "gases_given_off_less_taken_up_per_nm2": {"CO(g)": 46, "H2(g)": 26, "C2H2(g)": 14, "Ir(acac)(CO)2(g)": -12, "CH2CO(g)": 0.66}, "left_on_each_nm2": {"C*": 3.1, "CH*": 1.4, "C2*": 0.85, "CHC*": 0.3}, "one_of_its_routes": "Ir(acac)(CO)2(g) → Ir(s) + 3/2 C2H2(g) + 4 CO(g) + 2 H2(g)", "steps": [{"step": "Ir(acac)(CO)2(g) → Ir(acac)(CO)2*", "values": "as above"}, {"step": "Ir(acac)(CO)2* → Ir(acac)(CO)* + CO*", "values": "as above"}, {"step": "Ir(acac)(CO)* → Ir(acac)* + CO*", "values": "as above"}, {"step": "Ir(acac)* → Ir(CH3C(O)CC(CH3)O)* + H*", "values": "as above"}, {"step": "Ir(CH3C(O)CC(CH3)O)* → Ir* + CH3C(O)CC(CH3)O*", "values": "as above"}, {"step": "CH3C(O)CC(CH3)O* → CH3C(C)O* + CH3CO*", "values": "as above"}, {"step": "CH3C(C)O* → CH3CO* + C*", "values": "as above"}, {"step": "CH3CO* → CH2CO* + H*", "times": "2", "values": "as above"}, {"step": "CH2CO* → CHCO* + H*", "times": "2", "rev-vdW-DF2": [-0.23, 0.38, 10.8, 11.3, 11.7], "r²SCAN+rVV10": [-0.17, 0.45, 10.1, 10.7, 11.2], "optB88-vdW": [-0.22, 0.42, 10.3, 10.9, 11.4], "RPBE": [-0.35, 0.26, 12.1, 12.4, 12.6], "bonds_at_the_saddle": "C–H 1.43 Å", "log10_prefactor": 14.7}, {"step": "CHCO* → CO* + CH*", "times": "2", "rev-vdW-DF2": [-1.31, 0.41, 9.4, 10.1, 10.6], "r²SCAN+rVV10": [-1.49, 0.37, 9.9, 10.5, 10.9], "optB88-vdW": [-1.3, 0.44, 9.2, 9.9, 10.4], "RPBE": [-1.37, 0.39, 9.6, 10.3, 10.8], "bonds_at_the_saddle": "C–C 1.66 Å", "log10_prefactor": 13.7}, {"step": "CO* → CO(g)", "times": "4", "values": "as above"}, {"step": "C* + H* → CH*", "values": "as above"}, {"step": "2 CH* → C2H2*", "times": "3/2", "values": "as above"}, {"step": "C2H2* → C2H2(g)", "times": "3/2", "values": "as above"}, {"step": "2 H* → H2*", "times": "2", "values": "as above"}, {"step": "H2* → H2(g)", "times": "2", "values": "as above"}, {"step": "Ir* → Ir(s)", "values": "as above"}]}, "by_thermodynamics": {"about": "Each reactant's most favourable overall reaction by itself or with the film, whatever its rate, among the calculated solids and this network's gases, by rev-vdW-DF2's free energy at 300 °C.", "Ir(acac)(CO)2": {"reaction": "Ir(acac)(CO)2(g) → Ir(s) + 13/4 C(s) + 2 CO2(g) + 7/4 CH4(g)", "electronic energy, and free energy at 200, 300 and 400 °C with each gas at 1 bar, in eV": {"rev-vdW-DF2": [-2.57, -4.21, -4.52, -4.82], "r²SCAN+rVV10": [-2.59, -4.23, -4.54, -4.84], "optB88-vdW": [-2.44, -4.08, -4.39, -4.69], "RPBE": [-2.17, -3.81, -4.12, -4.43]}, "agreement": "The functionals agree on the sign at 300 °C, where they differ by up to 0.42 eV, or 10% of its mean size."}, "Zn(C2H5)2": {"reaction": "2/11 Ir(s) + Zn(C2H5)2(g) → 1/11 Ir2Zn11(s) + 3/2 C(s) + 5/2 CH4(g)", "electronic energy, and free energy at 200, 300 and 400 °C with each gas at 1 bar, in eV": {"rev-vdW-DF2": [-2.48, -3.25, -3.39, -3.53], "r²SCAN+rVV10": [-2.74, -3.51, -3.65, -3.79], "optB88-vdW": [-2.48, -3.25, -3.39, -3.52], "RPBE": [-2.07, -2.83, -2.97, -3.11]}, "agreement": "The functionals agree on the sign at 300 °C, where they differ by up to 0.68 eV, or 20% of its mean size."}}, "decomposition_in_the_gas": {"method": "Single points in Gaussian bases in our DFT code, on PBE0-D3(BJ) structures, for the single steps that a search with the learned potential OrbMol-v2 found likeliest. Saddles have transition-state theory's rates, and bonds that break without one a ceiling, from rejoining at every collision. The rates are for 10 Pa of the vapour in 100 Pa of N2, and are forward ones alone, so less is lost where the products rejoin. Surfaces, chains and routes of several steps aren't counted, and can be far faster. Against 5 measured rates of silanes' and aluminium alkyls' eliminations at high pressure, the rates were off by a mean factor of 18.1 in ωB97M-V, 19.8 in PBE0-D3(BJ) and 86.0 in r²SCAN-D4. As free-energy barriers, in ωB97M-V, 8 differences between them of over 0.2 eV (0.68 on average) were 29% off, and 100% had the right sign. So ωB97M-V missed our pass mark (tenfold, with differences under 50% off and 85% right in sign). No transition metal's rate was checked, nor the slowing at low pressure. These rates aren't in the simulation.", "Ir(acac)(CO)2": {"fastest_at_400_°C": "Ir(acac)(CO)2 → Ir(acac)(CO) + CO", "log10 of a ceiling on the calculated channels' forward rate per second at 200, 300 and 400 °C": {"ωB97M-V": [-11.7, -6.4, -2.7], "PBE0-D3(BJ)": [-14.8, -9.0, -5.0], "r²SCAN-D4": [-15.8, -9.8, -5.7], "ωB97M(2)": [-13.8, -8.1, -4.2], "CCSD(T)": [-12.9, -7.4, -3.6]}}, "Zn(C2H5)2": {"fastest_at_400_°C": "Zn(C2H5)2 → Zn(C2H5) + C2H5", "doubts": ["The total lacks Zn(C2H5)2 → Zn(CH3CH) + C2H6, which has no rate but may be faster."], "log10 of a ceiling on the calculated channels' forward rate per second at 200, 300 and 400 °C": {"ωB97M-V": [-8.5, -4.7, -1.7], "PBE0-D3(BJ)": [-8.0, -4.0, -0.7], "r²SCAN-D4": [-6.4, -2.9, 0.0], "ωB97M(2)": [-8.7, -5.0, -2.1], "CCSD(T)": [-8.4, -4.7, -2.1]}}}}, "simulated_growth": {"about": "Simulated every 25 °C. Growth is the metal's atoms a nm² in the last cycle, and counts from 0.15. It's unlimited, as in chemical vapour deposition, if it's over 30 or if a dose of the precursor by itself still deposits over a quarter as much after 200 to 1,900 s of it, on the shared steps, which lack any traps or routes that this cycle's add. That deposit may then still be changing, by tenfold or more. What one reactant deposits otherwise is named at about that share, and etching is a net loss of the metal. Such rates assume an endless supply of gas. Self-limited growth needn't be saturated, since the cycle may clear the residues that stop a reactant by itself. A window is where growth is self-limited, the metal's share of the deposit is within 9 at.% of the film's, the precursor doesn't go on depositing with its residues, and no foreign solid is named. One is named only if it's favoured at the end of every dose (in unlimited growth, of the precursor's), among the elements and the incomplete set of compounds, nearly all binary, that were calculated. The face also has to hold over one atom a nm² of each of its foreign elements, even if only in whole ligands, so a solid may be favoured within a window too. Of several, the one that gains most for each of its atoms is named, though another may be more stable. All four functionals put every checked deposition from a halide, a carbonyl or RuO4 too far uphill, by about half of its enthalpy's mean size, so a lack of growth, or etching, may be false even where they agree.", "doubt": "The precursor's carbon has no sink in the model's main runs, so any that stays shuts the face, and limits the growth by assumption. A lack of deposition by the precursor alone, or a window's upper end, is therefore no sign that it's stable. In the other limit, if its carbon can also become graphite with no barrier, which may be too easy, the precursor alone first goes on depositing at 175 °C in rev-vdW-DF2. Only bare C atoms and chains become graphite, so any other fragments can jam the face, and delay that by over 100 K. Zn leaves as fast as its vapour pressure in the model allows at 50 °C in rev-vdW-DF2; 200 to 650 °C in r²SCAN+rVV10. That rate is an upper bound, and the pressure can be several powers of ten off, so any etching, onset or end of growth there is unsure.", "rev-vdW-DF2": {"outcomes": {"50 to 250 °C": "no growth of Ir, with solid C favoured", "275 to 650 °C": "unlimited growth, with solid C favoured"}, "°C": [100, 150, 200, 250, 300, 350, 400], "Ir in a cycle": [0, 0, 0, 0, 0.64, 2.5, 8.9], "Ir from the precursor alone, with no sink for its carbon": [0, 0.015, 0, 0.018, 0.36, 2.4, 8.9], "Ir from the precursor alone, if its residues can form solids, and its carbon graphite, with no barrier": [0, 0.11, 1.5, 22, 220, 1600, 8200], "still_changing_in_the_last_cycle": "50 °C", "C left in broken ligands by its first dose": [6.7, 5.9, 7.4, 13, 13, 8.8, 6.8], "at_250_°C_where_the_cycles_give_no_growth": {"left_on_each_nm2": {"Zn*": 16, "CH*": 5.8, "CH3C*": 2.1, "CH2C*": 0.66}, "most_limiting_step": "C2H2* → C2H2(g), in the dose and purge of Zn(C2H5)2. Its barrier on the bare face is 3.06 eV. Made ten times faster both ways, it raises the growth a few cycles later from 0.00034 to 0.061, the most of 27 tried that pile up no residue. Over the last 20 of 200 more cycles the mean growth is 0.06 with that haste, and 0.00034 without."}}, "r²SCAN+rVV10": {"outcomes": {"50 °C": "the cycles deposit an excess of the co-reactant's metal, with solid C favoured", "75 °C": "no growth of Ir, with solid C favoured", "100 to 300 °C": "the cycles deposit an excess of the co-reactant's metal, with solid C favoured; the co-reactant by itself, from the clean face, goes on depositing its own metal", "325 to 625 °C": "unlimited growth, off the film's composition, with solid C favoured; the co-reactant by itself, from the clean face, goes on depositing its own metal", "650 °C": "unlimited growth, with solid C favoured"}, "°C": [100, 150, 200, 250, 300, 350, 400], "Ir in a cycle": [0, 0, 0, 0, 0.082, 0.93, 8.0], "Zn in a cycle": [1.2, 19, 210, 1800, 12000, 59000, 240000], "Ir from the precursor alone, with no sink for its carbon": [0, 0.0058, 0, 0, 0.11, 0.95, 7.5], "Ir from the precursor alone, if its residues can form solids, and its carbon graphite, with no barrier": [0, 0.021, 0.37, 4.4, 47, 370, 2200], "atoms from Zn(C2H5)2 alone, in one dose after a long exposure of the clean face": [0.99, 20, 210, 1800, 12000, 59000, 240000], "still_changing_in_the_last_cycle": "50 to 75 °C", "C left in broken ligands by its first dose": [7.5, 6.3, 5.0, 8.2, 10, 9.7, 8.7], "at_75_°C_where_the_cycles_give_no_growth": {"left_on_each_nm2": {"Zn*": 16, "CH3C*": 6.8, "Zn(C2H5)*": 4.2, "CH3C(C)O*": 0.74}}}, "optB88-vdW": {"outcomes": {"50 °C": "no growth of Ir, with solid Ir2Zn11 favoured", "75 to 250 °C": "no growth of Ir, with solid C favoured", "275 to 325 °C": "self-limited growth, with solid C favoured", "350 to 650 °C": "unlimited growth, with solid C favoured"}, "°C": [100, 150, 200, 250, 300, 350, 400], "Ir in a cycle": [0, 0, 0, 0.056, 1.7, 3.5, 8.2], "Ir from the precursor alone, with no sink for its carbon": [0, 0.008, 0, 0.0073, 0.21, 1.9, 8.3], "Ir from the precursor alone, if its residues can form solids, and its carbon graphite, with no barrier": [0, 0.12, 2.1, 33, 340, 2400, 12000], "C left in broken ligands by its first dose": [7.3, 6.3, 11, 16, 16, 12, 5.7], "at_250_°C_where_the_cycles_give_no_growth": {"left_on_each_nm2": {"Zn*": 16, "CH3C(C)O*": 2.6, "CH*": 2.2, "CH3C*": 1.1}, "most_limiting_step": "C2H2* → C2H2(g), in the dose and purge of Zn(C2H5)2. Its barrier on the bare face is 2.89 eV. Made ten times faster both ways, it raises the growth a few cycles later from 0.056 to 0.52, the most of 27 tried that pile up no residue. Over the last 20 of 200 more cycles the mean growth is 0.17 with that haste, and 0.056 without."}}, "RPBE": {"outcomes": {"50 to 650 °C": "no growth of Ir, with solid C favoured"}, "°C": [100, 150, 200, 250, 300, 350, 400], "Ir in a cycle": [0, 0, 0, 0, 0, 0, 0], "Ir from the precursor alone, with no sink for its carbon": [0, 0, 0, 0, 0, 0, 0], "Ir from the precursor alone, if its residues can form solids, and its carbon graphite, with no barrier": [0, 0.0072, 0.036, 0.32, 0.53, 0.47, 0.38], "C left in broken ligands by its first dose": [0, 0.23, 0.91, 0.76, 0.98, 0.93, 0.73], "at_400_°C_where_the_cycles_give_no_growth": {"left_on_each_nm2": {"C*": 3.9}, "most_limiting_step": "Ir(acac)(CO)2* → Ir(acac)(CO)* + CO*, in the dose and purge of Ir(acac)(CO)2. Its barrier on the bare face is 0.79 eV. Made ten times faster both ways, it raises the growth a few cycles later from 4.4e-07 to 4.4e-06, the most of 38 tried that pile up no residue. Over the last 20 of 200 more cycles the mean growth is 4.4e-06 with that haste, and 4.4e-07 without."}}, "rev-vdW-DF2, if every adsorbate crowds every other": {"50 °C": "no growth of Ir", "75 to 275 °C": "no growth of Ir, with solid C favoured", "300 to 650 °C": "unlimited growth, with solid C favoured"}}, "one_simulated_cycle": {"about": "Cycle 25 of rev-vdW-DF2's simulation at 275 °C, on each nm². Only the largest amounts are given.", "doses": [{"dose": "Ir(acac)(CO)2", "gases_given_off_less_taken_up": {"CO(g)": 0.36, "C2H2(g)": 0.32, "H2(g)": 0.29, "Ir(acac)(CO)2(g)": -0.16, "Zn(g)": 0.12, "C2H4(g)": 0.0086}, "left_after_its_purge": {"Zn*": 15, "CH*": 6.6, "CH3C(C)O*": 0.71, "CH2C*": 0.47, "CHC*": 0.29, "CH3C*": 0.083}}, {"dose": "Zn(C2H5)2", "gases_given_off_less_taken_up": {"C2H4(g)": 15000, "Zn(C2H5)2(g)": -12000, "Zn(g)": 12000, "C2H6(g)": 6800, "H2(g)": 5500, "C2H2(g)": 890, "CH2CO(g)": 0.25}, "left_after_its_purge": {"Zn*": 15, "CH*": 7.0, "CH2C*": 0.59, "CH3C(C)O*": 0.43, "CHC*": 0.23, "CH3C*": 0.2}}]}, "simulated_window_up_to_400_°C": {"rev-vdW-DF2": "none", "r²SCAN+rVV10": "none", "optB88-vdW": "none", "RPBE": "none", "agreement": "No functional has one.", "rev-vdW-DF2, if every adsorbate crowds every other": "none", "self-limited growth, without the window's other conditions": {"rev-vdW-DF2": "none", "r²SCAN+rVV10": "none", "optB88-vdW": "275 to 325 °C", "RPBE": "none"}}}